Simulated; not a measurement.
{"formula": "Na2AuTeI6", "space_group": "P1", "property": "relaxed structure and formation energy", "method": {"name": "r²SCAN+rVV10", "program": "our DFT code"}, "notes": ["The values with spin–orbit coupling rest on a further run, with no atom moved and the spins started along c. All the others leave it out. In our tests on six compounds, our DFT code and VASP differed by 0.01 eV per atom on average in the coupling's effect on the formation energy.", "The hull is built from a list of measured and predicted phases of these elements, in the same method. Most of those were relaxed by a learned potential and then loosely by DFT, which in a few left the potential's cell as it was.", "In our tests the cohesive energies of 22 transition metals missed by 0.4 eV per atom on average, and a compound carries its elements' errors in proportion.", "A label such as Na1 counts that element's sites, in the structure's order.", "The formation energy is relative to bcc Na, fcc Au, trigonal Te and solid I₂.", "Our list of phases has no other structure of this formula, so none was compared.", "Its gap is called direct or indirect in the zone of the magnetic cell, which is twice as large as the crystal's primitive cell and folds its bands.", "Its band edges weren't searched for again with spin–orbit coupling, so its gap with that may be too wide. Its two gaps alone don't show whether spin–orbit coupling has inverted the bands.", "Where the moments lie on non-metals, the gap in r²SCAN+rVV10 can be far narrower than a hybrid functional's.", "r²SCAN+rVV10 can choose the wrong magnetic order, or give one to a crystal that really has none."], "values": {"formation_energy_eV_per_atom": -0.559, "energy_above_hull_meV_per_atom": 98, "cohesive_energy_eV_per_atom": 2.29, "band_gap_eV": 0.22, "gap_is_direct": false, "least_direct_gap_eV": 0.4, "density_g_per_cm3": 4.93, "volume_Å3_per_atom": 38.15, "magnetic_order": "antiferromagnetic", "kind_of_order_is_decided_in_this_method": true, "net_moment_μB_per_formula_unit": 0.0, "formation_energy_with_spin_orbit_eV_per_atom": -0.542, "band_gap_with_spin_orbit_eV": 0.13, "dimensions_of_bonding": 3, "is_polar": true, "nearest_neighbours_Å": {"Au–I": 2.62, "Te–I": 2.93, "Na–I": 3.11}, "neighbours": {"Na1 and Na2": "6 I at 3.11 to 3.43 Å [NaI₆ octahedron, uneven bonds, angles 79 to 103°]", "Au": "6 I (2 at 2.62 to 2.63 and 4 at 3.27 to 3.38 Å, the nearest two 174° apart)", "Te": "6 I (4 at 2.93 to 2.97 and 2 at 3.50 to 3.57 Å)", "I1, I2, I4 and I5": "1 Te at 2.93 to 2.97 Å, 2 Na at 3.11 to 3.29 Å and 1 Au at 3.27 to 3.38 Å", "I3": "1 Au at 2.63 Å and 2 Na at 3.17 and 3.19 Å", "I6": "1 Au at 2.62 Å, 2 Na at 3.17 and 3.43 Å and 1 Te at 3.50 Å"}, "shortest_distances_of_other_pairs_Å": {"Na–Au": 3.95}, "lowest_mixture_of_other_formulas": [{"formula": "Na2TeI6", "space_group": "P-31c", "share_of_atoms": 0.9, "formation_energy_eV_per_atom": -0.73, "structure_is_by_analogy": true}, {"formula": "Au", "share_of_atoms": 0.1}], "energy_above_that_mixture_meV_per_atom": 98}, "structure": {"cell": {"a": 7.352, "b": 7.86, "c": 8.209, "alpha": 67.27, "beta": 67.73, "gamma": 64.41}, "sites": [["Na", "1a", 0, 0, 0], ["Na", "1a", 0.4497, 0.5136, 0.5105], ["Au", "1a", 0.1621, 0.1654, 0.4611], ["Te", "1a", 0.6597, 0.6669, 0.9666], ["I", "1a", 0.0275, 0.7814, 0.7288], ["I", "1a", 0.2761, 0.5708, 0.1927], ["I", "1a", 0.3823, 0.1012, 0.6799], ["I", "1a", 0.5803, 0.8934, 0.218], ["I", "1a", 0.749, 0.4115, 0.7442], ["I", "1a", 0.9072, 0.2458, 0.2683]], "relaxed_in": "r²SCAN+rVV10", "before_relaxation": {"source": "a calculated one from the Alexandria database", "space_group": "P1", "cell": {"a": 7.593, "b": 8.132, "c": 8.337, "alpha": 66.7, "beta": 67.31, "gamma": 65.06}, "sites": [["Na", "1a", 0, 0, 0], ["Na", "1a", 0.4538, 0.5085, 0.5109], ["Au", "1a", 0.1535, 0.1652, 0.4584], ["Te", "1a", 0.6643, 0.6733, 0.9548], ["I", "1a", 0.0291, 0.7853, 0.7268], ["I", "1a", 0.2939, 0.5728, 0.181], ["I", "1a", 0.3749, 0.1031, 0.6682], ["I", "1a", 0.5838, 0.8886, 0.2069], ["I", "1a", 0.7584, 0.4231, 0.7346], ["I", "1a", 0.9103, 0.2533, 0.2612]]}}, "notes_on_the_results": {"notes": ["DFT reaches this structure both by itself and after a learned potential has taken the relaxation's first steps. No distortion of lower symmetry was looked for, except any that an order of spins or orbitals brings, so the crystal may be unstable against one.", "Through its 6 I, Na1 shares a face with 1 Au, edges with 3 Te, and corners with 6 Na (Na–I–Na 120 to 138°) and 3 Au. Through its 6 I, Na2 shares a face with 1 Te, edges with 3 Au, and corners with 6 Na (Na–I–Na 120 to 138°) and 3 Te. Through its 6 I, Au shares a face with 1 Na, edges with 3 Na, and corners with 3 Na and 6 Te. Through its 6 I, Te shares a face with 1 Na, edges with 3 Na, and corners with 3 Na and 6 Au."], "on_the_method": {"known_error": "On compounds with a large volume per atom in our tests, it missed measured formation enthalpies by 0.06 eV per atom and volumes by 1.7% on average. Its competing phases and elements may have used any of our builds. Put on one zero, their energies agreed within 0.13 meV per atom in nine of ten, but about one magnetic run in fifty ended in another state."}}, "run_times": {"relaxation_and_ground_state": ["The learned potential PET-MAD, first guess at the structure, which DFT may not use (10 atoms): 18 s on 4 vCPUs (AMD EPYC).", "Our DFT code, r²SCAN+rVV10 single point, 13 runs (spin-polarised): from 16 s (10 atoms, 3×3×3 k-mesh) to 42 s (20 atoms, 32 k-points, light settings) on 16 vCPUs (Intel Xeon), summing to 6.2 min.", "Our DFT code, r²SCAN+rVV10 single point (10 atoms, 48 k-points, light settings): 33 s on 4 vCPUs (Intel Xeon).", "Our DFT code, r²SCAN+rVV10 relaxation, 6 runs (spin-polarised): from 48 s (10 atoms, 48 k-points, 5 steps) to 4.5 min (10 atoms, 100 k-points, 16 steps) on 16 vCPUs (Intel Xeon), summing to 15 min.", "Our DFT code, r²SCAN+rVV10 single point with band energies, 3 runs (20 atoms, spin-polarised): from 37 s (18 k-points, bands at 12 k-points) to 4.3 min (72 k-points, bands at 112 k-points) on 16 vCPUs (Intel Xeon), summing to 7.9 min.", "Our DFT code, r²SCAN+rVV10+SOC single point with band energies (20 atoms, 18 k-points, bands at 12 k-points): 2.2 min on 16 vCPUs (Intel Xeon).", "Together these used 8.3 vCPU-hours."]}}